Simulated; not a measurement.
{"formula": "K2U(PO4)2", "space_group": "P-3", "property": "orbital make-up of the electronic states", "method": {"name": "r²SCAN+U (U = 1 eV on uranium), with Löwdin's projections of the states", "program": "dft", "known_error": "We haven't tested it with a U on an f shell, and without a U another choice of orbitals often changes a share by 10 to 60% of itself, and typically moves a centre by 0.1 eV, or by 0.3 for an early metal's d and 0.7 for a metal's p."}, "notes": ["The DFT code projects the states on free atoms' orbitals, made orthogonal by Löwdin's method, and our own script averages over energy, so counts and shares are approximate.", "A shell's centre is the mean energy of the middle 80% of its filled states, over all its element's atoms, and its marks are the means around their 10% and 90% points. Its count includes its share of the bonds, so a formally empty shell has one too.", "What a shell has below the lowest energy that is counted, as in the 2s bands of N, O and F, is left out, so its count can be short.", "Energies are from the valence-band top, and states are counted down to −12 eV, or −17 for K 3p. A shell may have gaps between its marks, so its centre is a mean and needn't be a level. Weight in a distant band can pull a mark far out, and the centre too.", "The U lowers the filled states of the shell that it acts on and raises the empty ones, so these figures depend on its size.", "In reality the 5f states of U are much changed by spin–orbit coupling and by correlation, which are left out, so their figures are only a rough guide.", "The shares of the highest filled and the lowest empty state are means over any states that are degenerate with them. Those within 0.3 eV can differ, since a flatter band nearby can outweigh that state.", "The rest of the states lies in shells that aren't named, such as most elements' outer s, or in no orbital, as between the atoms. Most metals' empty p shells aren't projected on, so their neighbours' counts and shares take in part of that weight.", "The d shell of U is wide enough to take in part of the neighbours' states, so its weight in the filled states can be too high.", "The remaining notes are on the crystal's structure and ground state.", "The ground state's moments on uranium are the spins alone, without the orbital moments that spin–orbit coupling brings. The real moments on uranium, and their order, may be quite different, or they may vanish.", "In our tests on UO₂, CeO₂ and CeF₃, the gap in r²SCAN+U was about 1 to 3 eV too narrow (against the measured gaps in Chen and Kaltsoyannis, J. Phys. Chem. C 126, 11426, 2022; Lukens et al., Chemical Science, 2023; and Itoh et al., Journal of Luminescence, 2009).", "With spin–orbit coupling a gap in r²SCAN+U is usually too narrow, so it needn't be nearer the real one than the gap without.", "r²SCAN+U can choose the wrong magnetic order, or give one to a crystal that really has none."], "caution": "The crystal's structure or ground state is in some doubt; see the notes after the results.", "values": {"filled_shells": {"K 3p": {"electrons_per_atom": 6.0, "centre_eV": -12.99, "lower_mark_eV": -13.1, "upper_mark_eV": -12.9}, "U 6d": {"electrons_per_atom": 1.4, "centre_eV": -5.47, "lower_mark_eV": -8.6, "upper_mark_eV": -2.9}, "U 5f": {"electrons_per_atom": 2.7, "centre_eV": -0.85, "lower_mark_eV": -4.8, "upper_mark_eV": 0.0}, "P 3p": {"electrons_per_atom": 1.0, "centre_eV": -6.37, "lower_mark_eV": -7.3, "upper_mark_eV": -4.4}, "O 2p": {"electrons_per_atom": 4.9, "centre_eV": -4.09, "lower_mark_eV": -7.2, "upper_mark_eV": -2.1}}, "shares_within_0.3_eV_of_the_valence_band_top_percent": {"U 5f": 92, "O 2p": 6, "the rest": 1}, "shares_within_0.3_eV_of_the_conduction_band_bottom_percent": {"U 5f": 90, "O 2p": 6, "P 3p": 1, "the rest": 3}, "shares_of_the_highest_filled_state_percent": {"U 5f": 93, "O 2p": 6, "the rest": 1}, "shares_of_the_lowest_empty_state_percent": {"U 5f": 90, "O 2p": 5, "P 3p": 1, "the rest": 4}, "other_spins_edge_below_the_valence_band_top_eV": 1.84, "other_spins_edge_above_the_conduction_band_bottom_eV": 0.79, "top_and_bottom_have_opposite_spins": false}, "structure": {"cell": {"a": 5.21, "c": 9.422}, "sites": [["K", "2d", "1/3", "2/3", 0.3567], ["U", "1a", 0, 0, 0], ["P", "2d", "1/3", "2/3", 0.7952], ["O", "2d", "1/3", "2/3", 0.6349], ["O", "6g", 0.0702, 0.3748, 0.8537]], "relaxed_in": "r²SCAN+U (U = 1 eV on uranium)", "starting_structure": "a guess, made by putting other elements into another crystal's structure, and relaxing or resizing it with learned potentials"}, "ground_state": {"method": "r²SCAN+U", "program": "dft", "energy_above_hull_meV_per_atom": 0, "magnetic_order": "ferromagnetic", "kind_of_order_is_decided_in_this_method": false}, "notes_on_the_results": {"notes": ["The highest energy at which K 3p holds most of the states is −12.86 eV, and the next band begins 3.40 eV above that.", "The remaining notes are on the crystal's structure and ground state.", "The magnetic order is undecided, since the lowest states are too close to rank with confidence.", "The electrons with a U may settle in several states, and this is the lowest that a search found in this cell."]}, "run_times": {"this_property": ["r²SCAN+U single point with density of states (13 atoms, 108 k-points, 864-point k-mesh for the density of states, spin-polarised): 27 s on 16 vCPUs (AMD EPYC)."]}}